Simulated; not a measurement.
{"material": "amorphous SiO₂/largely crystalline HfO₂ with an oxide layer of 50% Gd and 50% Sm", "family": "dipole layers between amorphous silica and largely crystalline hafnia", "design": {"dopant": "Sm", "codopant": "Gd", "share": 50}, "added_cations_1e14_per_cm2": {"Gd": 3.63, "Sm": 3.63}, "method": "Learned potentials made this structure. NEP89 quenched the two films, and PET-MAD relaxed them, and then, with every mass set to 25 u, melted the middle of the stack at 5000 K, held it at 3200 K for 4.5 ps, cooled it to 1400 K in 9 ps and then to 100 K, and relaxed it. r²SCAN in VASP at 420 eV (PAW, Γ point, dipole correction) then relaxed it for up to 12 steps, towards 0.12 eV/Å. Atoms tagged 0 stayed where the potentials put them, and those tagged 2 moved as one body. A threshold shift is the vacuum step of a blank, which is the same stack with a layer of HfO₂, less this stack's. The learned potential is poor for open 4f shells, so it melted Y in place of Gd, and only the DFT relaxation tells the two apart. There Gd is trivalent, with its 4f electrons held in the core, so their levels are left out of the gap. The learned potential is poor for open 4f shells, so it melted Y in place of Sm, and only the DFT relaxation tells the two apart. There Sm is trivalent, with its 4f electrons held in the core, so their levels are left out of the gap. Our DFT code has no PAW file of Eu, Gd or Yb with 4f in the core, so VASP calculated these cells. The undoped ones are our DFT code's.", "check_against_measurements": "This method missed its check: for six elements, differences between mean shifts were 0.32 V off, where 0.25 was allowed and predicting no change gives 0.44. That supports a large change's direction, and not its size. The other quantities are unchecked. Measured with Gd alone, in other stacks: about −0.35 V from a cap of unknown dose, though +0.11 V without the gate's silicon overlayer (Caraveo-Frescas et al., Applied Physics Letters, 2012). No measured shift was compared for Sm.", "limits": "There is no silicon channel, gate metal or fixed charge, and the layer was put at the interface by hand. The potentials have no explicit long-range electrostatics. PET-MAD's energies favour large dipoles more than r²SCAN's do, so it probably exaggerates differences between layers. The slab's free faces can set its gap. The melt's height is fixed by an assumed volume for each oxide, which the added thickness mostly repeats.", "note": "This is one small glass. Its step scatters from glass to glass by 0.6 to 1.2 V, depending on the layer, so only the mean of many is a prediction. A state's shares are of its weight inside VASP's PAW spheres, and another division would give other shares.", "caution": "Some of these results are doubtful; see the notes after them.", "zero_of_the_shifts": "The blank only adds HfO₂ to HfO₂, which should shift nothing, yet its vacuum step lies 0.26 ± 0.05 V from that of the stack with no layer, for an unknown cause. So the zero of these shifts is unsure by about that much, and those from the blank were mostly more negative than the measured ones.", "threshold_shift_of_all_cells_V": {"mean": -0.564, "standard_error": 0.083, "cells": 127, "mean_from_the_stack_with_no_layer": -0.296}, "r2SCAN": {"vacuum_step_hafnia_less_silica_eV": -2.376, "slab_gap_eV": 3.137, "highest_filled_state_shares": {"O": 0.92, "Si": 0.01, "Hf": 0.0, "Gd": 0.07, "Sm": 0.0}, "lowest_empty_state_shares": {"O": 0.15, "Si": 0.0, "Hf": 0.85, "Gd": 0.0, "Sm": 0.0}, "threshold_shift_V": 1.492, "largest_force_left_eV_per_angstrom": 0.445, "dopants": {"Gd": {"effective_coordination_number": 5.25, "oxygen_bond_angstrom": 2.292, "share_of_its_oxygens_on_Si": 0.69, "share_of_its_oxygens_on_Hf": 0.19}, "Sm": {"effective_coordination_number": 4.86, "oxygen_bond_angstrom": 2.317, "share_of_its_oxygens_on_Si": 0.22, "share_of_its_oxygens_on_Hf": 0.61}}, "Si_O_Si_bridges": 43, "oxygens_on_one_Si": 11, "O_O_bonds": 0}, "structure_from_the_learned_potentials": {"cell_angstrom": [10.5, 10.5, 29.0], "elements": "O Si O O O O Si O O O Si O O Si O O Si Si Si O O Si O O O Si Si O Si O O O Si O O Si Si O O Si O Si O Si O O O O Si Si O O Si O O Si O O Si O O O O O O O Si O O O Si O O O Hf O O O O O Hf O O Hf O O Hf O O O Hf O O O Hf O O O Hf O Hf O O O O O O O O O O O Hf O O Hf Hf Hf O O Hf O O Hf Hf Hf Hf Hf Hf Hf O O O Hf Hf Hf O O O O O O Hf O O Gd Sm O Sm Gd O O O O O O O O Gd O Sm Gd O Sm", "tags": "01001000101100110111010010110011010010011000100000010010000101110110111111221222111211221221211221211122211212222211212222212122211111112111121211111111111111111111", "positions_angstrom": [[7.891, 5.193, 6.288], [9.283, 1.898, 10.508], [6.822, 0.282, 8.018], [1.609, 0.13, 7.968], [1.806, 1.558, 10.276], [0.536, 1.276, 5.847], [8.693, 3.921, 6.952], [8.406, 7.182, 7.989], [4.868, 9.416, 12.802], [0.491, 7.145, 7.882], [10.241, 4.631, 9.431], [7.843, 1.98, 9.785], [2.058, 3.404, 5.338], [9.74, 7.282, 8.928], [9.751, 6.086, 9.999], [7.279, 9.136, 9.932], [4.563, 2.6, 8.227], [1.854, 6.558, 11.655], [4.019, 4.788, 11.474], [4.847, 4.777, 18.005], [5.439, 8.671, 7.721], [10.081, 7.869, 13.146], [3.94, 5.146, 5.2], [1.858, 6.798, 5.609], [1.289, 4.922, 8.872], [4.308, 0.776, 5.898], [4.898, 7.972, 16.308], [10.384, 9.069, 14.236], [6.03, 9.64, 8.872], [7.02, 7.79, 5.815], [6.351, 0.848, 11.884], [1.054, 7.78, 12.413], [7.302, 1.797, 8.284], [9.815, 8.679, 9.686], [4.41, 7.724, 5.454], [0.564, 7.515, 6.285], [8.712, 9.29, 10.697], [9.622, 7.086, 5.658], [4.414, 2.258, 5.149], [3.142, 2.122, 10.968], [9.282, 0.252, 11.153], [1.221, 1.483, 8.771], [6.127, 2.892, 8.324], [3.434, 6.524, 5.935], [5.46, 4.35, 12.001], [3.928, 3.719, 7.272], [5.436, 10.142, 5.541], [4.317, 1.161, 7.49], [8.194, 6.815, 6.409], [3.628, 3.622, 5.683], [8.135, 2.38, 7.0], [0.91, 5.309, 11.956], [0.884, 2.815, 6.267], [3.536, 6.479, 7.545], [10.14, 1.436, 9.116], [1.424, 10.497, 6.347], [8.848, 4.271, 8.513], [2.868, 0.084, 5.61], [5.616, 8.594, 6.104], [10.128, 3.467, 10.555], [0.703, 9.109, 6.028], [7.006, 4.086, 16.674], [3.741, 0.961, 11.908], [4.919, 10.001, 10.002], [10.112, 3.799, 6.179], [4.105, 2.417, 9.726], [2.692, 5.89, 8.974], [1.507, 2.741, 7.784], [3.854, 5.108, 9.832], [8.89, 8.498, 12.151], [5.052, 10.464, 11.593], [2.138, 6.997, 10.074], [6.391, 3.331, 19.802], [6.346, 8.76, 19.449], [10.09, 0.669, 22.321], [8.342, 10.052, 22.034], [7.794, 1.154, 14.536], [6.59, 9.73, 23.846], [8.341, 7.329, 21.842], [8.338, 2.079, 21.835], [10.153, 5.095, 18.24], [2.688, 3.559, 16.751], [3.339, 3.306, 19.612], [4.839, 8.583, 23.423], [2.519, 0.752, 15.369], [8.208, 1.232, 17.984], [1.338, 8.585, 23.427], [1.338, 4.806, 22.037], [5.191, 2.155, 14.594], [4.839, 10.054, 22.032], [8.339, 3.33, 23.421], [6.611, 0.795, 20.126], [8.34, 4.804, 22.035], [0.967, 8.976, 17.815], [8.348, 7.686, 19.572], [3.09, 2.038, 23.79], [3.094, 7.289, 23.799], [8.673, 3.952, 19.058], [6.589, 5.918, 22.326], [3.175, 6.107, 20.107], [10.094, 10.403, 18.236], [8.36, 6.312, 17.885], [4.837, 4.805, 22.035], [6.586, 7.29, 23.794], [6.588, 2.038, 23.788], [0.107, 2.437, 14.388], [1.348, 6.309, 18.05], [4.835, 7.33, 21.839], [3.586, 8.541, 15.509], [4.837, 2.079, 21.835], [10.086, 2.037, 23.794], [1.339, 10.054, 22.034], [3.089, 0.669, 22.32], [1.336, 7.332, 21.844], [10.271, 3.793, 16.71], [8.174, 2.199, 19.782], [8.341, 8.582, 23.425], [2.869, 4.902, 18.452], [3.088, 9.731, 23.847], [1.336, 2.082, 21.837], [4.838, 3.33, 23.42], [10.091, 9.729, 23.85], [10.086, 7.287, 23.803], [1.232, 7.783, 19.573], [10.089, 5.92, 22.328], [1.58, 2.167, 19.775], [1.337, 3.332, 23.423], [6.591, 0.667, 22.319], [3.088, 5.92, 22.327], [6.671, 10.236, 18.112], [10.005, 6.335, 20.042], [2.968, 8.714, 19.881], [3.14, 0.891, 20.235], [6.786, 4.892, 18.576], [4.586, 7.681, 19.747], [4.819, 1.974, 19.74], [6.588, 4.478, 23.848], [6.653, 6.276, 20.083], [10.04, 8.899, 19.899], [10.058, 1.194, 20.051], [1.031, 4.007, 19.216], [10.088, 4.477, 23.851], [1.241, 2.167, 16.093], [3.087, 4.478, 23.85], [5.738, 9.435, 16.504], [10.005, 4.126, 12.928], [1.509, 9.335, 15.737], [1.237, 1.339, 18.043], [8.528, 2.569, 15.915], [6.63, 2.697, 12.898], [9.476, 6.548, 13.896], [4.438, 7.417, 17.774], [2.987, 3.502, 11.771], [10.296, 0.537, 16.243], [3.346, 6.106, 12.198], [8.082, 4.108, 14.207], [5.27, 1.404, 17.843], [8.403, 9.16, 18.019], [4.603, 0.028, 14.577], [8.887, 2.343, 12.143], [4.862, 3.12, 16.408], [9.458, 0.57, 13.489], [5.889, 6.919, 15.596], [7.759, 5.933, 15.297]]}, "structure_after_r2SCAN": {"cell_angstrom": [10.5, 10.5, 29.0], "elements": "O Si O O O O Si O O O Si O O Si O O Si Si Si O O Si O O O Si Si O Si O O O Si O O Si Si O O Si O Si O Si O O O O Si Si O O Si O O Si O O Si O O O O O O O Si O O O Si O O O Hf O O O O O Hf O O Hf O O Hf O O O Hf O O O Hf O O O Hf O Hf O O O O O O O O O O O Hf O O Hf Hf Hf O O Hf O O Hf Hf Hf Hf Hf Hf Hf O O O Hf Hf Hf O O O O O O Hf O O Gd Sm O Sm Gd O O O O O O O O Gd O Sm Gd O Sm", "tags": "01001000101100110111010010110011010010011000100000010010000101110110111111221222111211221221211221211122211212222211212222212122211111112111121211111111111111111111", "positions_angstrom": [[7.891, 5.193, 6.288], [9.292, 1.897, 10.484], [6.822, 0.282, 8.018], [1.609, 0.13, 7.968], [1.795, 1.695, 10.268], [0.536, 1.276, 5.847], [8.693, 3.921, 6.952], [8.406, 7.182, 7.989], [4.941, 9.289, 12.643], [0.491, 7.145, 7.882], [10.248, 4.646, 9.395], [7.825, 1.998, 9.799], [2.058, 3.404, 5.338], [9.74, 7.282, 8.928], [9.75, 6.088, 10.007], [7.252, 9.164, 9.961], [4.563, 2.6, 8.227], [1.936, 6.615, 11.544], [4.06, 4.881, 11.36], [4.712, 5.138, 17.688], [5.439, 8.671, 7.721], [10.187, 7.938, 13.05], [3.94, 5.146, 5.2], [1.858, 6.798, 5.609], [1.258, 4.95, 8.789], [4.308, 0.776, 5.898], [4.892, 8.227, 16.054], [10.501, 9.143, 14.115], [6.03, 9.64, 8.872], [7.02, 7.79, 5.815], [6.149, 0.887, 11.963], [1.122, 7.826, 12.28], [7.302, 1.797, 8.284], [9.806, 8.698, 9.658], [4.41, 7.724, 5.454], [0.564, 7.515, 6.285], [8.71, 9.303, 10.676], [9.622, 7.086, 5.658], [4.414, 2.258, 5.149], [3.171, 2.131, 10.978], [9.265, 0.266, 11.138], [1.221, 1.483, 8.771], [6.127, 2.892, 8.324], [3.434, 6.524, 5.935], [5.59, 4.652, 11.693], [3.928, 3.719, 7.272], [5.436, 10.142, 5.541], [4.317, 1.161, 7.49], [8.194, 6.815, 6.409], [3.628, 3.622, 5.683], [8.135, 2.38, 7.0], [1.06, 5.306, 11.767], [0.884, 2.815, 6.267], [3.536, 6.479, 7.545], [10.135, 1.412, 9.107], [1.424, 10.497, 6.347], [8.848, 4.271, 8.513], [2.868, 0.084, 5.61], [5.616, 8.594, 6.104], [10.142, 3.467, 10.504], [0.703, 9.109, 6.028], [6.846, 4.338, 16.43], [3.608, 0.851, 11.867], [4.867, 10.032, 9.917], [10.112, 3.799, 6.179], [4.165, 2.375, 9.747], [2.658, 5.907, 8.897], [1.507, 2.741, 7.784], [3.756, 5.055, 9.748], [8.925, 8.513, 12.118], [4.944, 10.4, 11.506], [2.184, 7.062, 9.972], [6.24, 3.588, 19.435], [6.258, 9.029, 19.207], [9.956, 0.996, 22.003], [8.209, 10.379, 21.716], [7.613, 0.904, 14.535], [6.457, 10.057, 23.528], [8.208, 7.656, 21.524], [8.204, 2.406, 21.517], [10.015, 5.41, 17.98], [2.411, 4.106, 16.392], [3.246, 3.519, 19.028], [4.706, 8.91, 23.105], [2.653, 1.384, 15.377], [8.125, 1.484, 17.75], [1.205, 8.912, 23.109], [1.205, 5.133, 21.719], [5.42, 2.489, 14.304], [4.706, 10.38, 21.714], [8.205, 3.657, 23.103], [6.495, 1.096, 19.858], [8.207, 5.131, 21.717], [0.991, 9.381, 17.628], [8.249, 7.967, 19.297], [2.957, 2.365, 23.472], [2.961, 7.616, 23.481], [8.553, 4.254, 18.811], [6.456, 6.245, 22.008], [3.042, 6.412, 19.812], [10.02, 10.681, 17.968], [8.226, 6.6, 17.638], [4.704, 5.132, 21.717], [6.453, 7.617, 23.476], [6.455, 2.365, 23.47], [0.013, 2.621, 14.19], [1.185, 6.669, 17.767], [4.702, 7.657, 21.521], [3.734, 8.929, 15.169], [4.704, 2.406, 21.517], [9.952, 2.364, 23.476], [1.205, 10.381, 21.716], [2.956, 0.996, 22.002], [1.203, 7.659, 21.526], [10.017, 4.175, 16.419], [8.056, 2.505, 19.486], [8.207, 8.909, 23.107], [2.737, 5.278, 18.096], [2.955, 10.058, 23.529], [1.202, 2.408, 21.519], [4.704, 3.657, 23.102], [9.958, 10.056, 23.532], [9.953, 7.614, 23.485], [1.155, 8.105, 19.301], [9.955, 6.247, 22.01], [1.46, 2.533, 19.478], [1.204, 3.659, 23.105], [6.458, 0.994, 22.001], [2.955, 6.247, 22.009], [6.624, 10.492, 17.89], [9.874, 6.632, 19.783], [2.899, 9.012, 19.633], [2.984, 1.23, 19.947], [6.625, 5.174, 18.269], [4.49, 7.962, 19.454], [4.696, 2.22, 19.418], [6.455, 4.805, 23.53], [6.501, 6.551, 19.801], [9.95, 9.183, 19.621], [9.94, 1.494, 19.783], [0.94, 4.373, 18.941], [9.955, 4.804, 23.533], [1.122, 2.562, 15.876], [2.954, 4.805, 23.532], [5.852, 9.586, 16.309], [10.008, 4.274, 12.76], [1.722, 9.764, 15.538], [1.029, 1.74, 17.773], [8.29, 2.754, 15.659], [6.628, 2.951, 12.462], [9.631, 6.579, 13.746], [4.282, 7.738, 17.49], [3.224, 3.495, 11.841], [10.239, 0.778, 15.954], [3.419, 6.19, 12.116], [7.971, 4.24, 13.895], [5.191, 1.569, 17.566], [8.347, 9.431, 17.787], [5.32, 0.232, 14.258], [8.872, 2.367, 12.088], [4.558, 3.302, 16.078], [9.428, 0.606, 13.509], [5.824, 7.116, 15.384], [7.728, 6.114, 15.049]]}, "notes_on_the_results": {"known_limit": "Where our DFT code holds a lanthanide's 4f shell in the core, it uses pslibrary's PAW files with an added f projector. That projector was set by agreement with VASP, so a repeat in VASP isn't wholly independent. "}, "run_times": ["melt and quench of 2 cells with the learned potential PET-MAD, 64 runs (164 atoms): 3,923 to 6,856 s each on 4 vCPUs (AMD EPYC).", "r²SCAN relaxation in VASP, 127 runs (164 atoms): 1,276 to 7,498 s each on 16 vCPUs (AMD EPYC, Intel Xeon).", "HSE06 single point in VASP, 4 runs (164 atoms): 1,474 to 2,266 s each on 16 vCPUs (AMD EPYC)."]}